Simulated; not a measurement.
{"material": "amorphous Sb₂₅Ga₁₆Te₅₃Se₆", "family": "selector and phase-change alloys", "design": {"base": "Te", "second": "Se", "second_percent": 6, "third": "Ga", "third_percent": 16, "fourth": "Sb", "fourth_percent": 25}, "nominal_atomic_percent": {"Ga": 16.0, "Sb": 25.0, "Se": 6.0, "Te": 53.0}, "method": "One cell of this glass, which learned potentials quenched from the melt and DFT then relaxed. One cell's values scatter about the glass's. The melts were cooled under a load, which was chosen to bring six trial glasses near their measured densities. So fast a quench leaves more disorder than a real glass has, and the composition may really crystallise or unmix. VASP then calculated the cells in r²SCAN+rVV10 at one k-point, without spin. A cell counts as relaxed if no force is over 0.15 eV/Å. A learned potential proposes how the ions follow a strain or a field, and directions in which it slides are pinned. That can leave one cell's modulus a fifth too high. The moduli are Voigt's averages, an upper bound. Neighbours are counted within 0.4 Å of the sum of their covalent radii but not across four-membered rings, and their means are over the atoms. The mean bond length averages each kind of bond's median. The formation energy is from the elements' crystals and molecules, whose runs had their own cutoff and k-meshes, with no correction. The electrons' responses are plain r²SCAN's. The spectrum is of independent electrons on a finer mesh, with the empty bands raised by HSE06's shift. Tauc's line is fitted where α is 100,000 to 400,000 per cm. The index is at 1550 nm, from that spectrum alone. The index leaves out the defects' absorption, below the Tauc gap or under 0.25 eV in r²SCAN. A nearly gapless cell's index can be a fifth from the others'.", "check_against_measurements": {"summary": "Against measurements on chalcogenide films and glasses, this method's mean error, and its root-mean-square error in a change, were: density 3% low and 4% (32 cases, and 1 with no value); Young's modulus 14% low and 20% (32 cases); index 7% high and 11% (18 cases); dielectric constant κ 4% high and 24% (8 cases, and 2 with no value); Tauc gap 22% low and 29% (27 cases). Over amorphous materials of all sorts, they were 1% high and 2% for 50 bond lengths, and 1% high and 13% for 53 coordination numbers. Between like materials the Tauc gap did no better than predicting no change. There were too few cases to judge dielectric constant κ. No formation energy or thermal conductivity was compared.", "properties": {"density": {"bar": "met", "least_change_taken_as_resolved": "10%"}, "Young's modulus": {"bar": "missed, with an error in a change of 20%, against a bar of 13% and 44% for predicting no change", "least_change_taken_as_resolved": "22%"}, "refractive index": {"bar": "missed, with an error in a change of 11%, against a bar of 3.5% and 22% for predicting no change", "least_change_taken_as_resolved": "13%"}, "mean bond length": {"bar": "missed, with an error in a change of 2.7% among films, against a bar of 2% and 22% for predicting no change", "least_change_taken_as_resolved": "4%"}, "mean coordination number": {"bar": "missed, with an error in a change of 13% (15% among films), against a bar of 10% and 69% for predicting no change", "least_change_taken_as_resolved": "17%"}}, "failed": {"Tauc gap, between like materials": "an error in a change of 29%, against a bar of 9% and 24% for predicting no change"}}, "atoms_in_the_cell": {"Ga": 16, "Sb": 26, "Se": 6, "Te": 54}, "density_g_per_cm3": 5.624, "youngs_modulus_gpa": 22.5, "mean_coordination": 2.824, "mean_bond_length_angstrom": 2.772, "formation_energy_ev_per_atom": -0.137, "static_dielectric_constant": 31.213, "refractive_index": 4.269, "tauc_gap_ev": 0.852, "bulk_modulus_gpa": 19.93, "shear_modulus_gpa": 8.576, "electronic_dielectric_constant": 14.664, "hse06_gap_between_levels_at_gamma_ev": 0.597, "failures": [], "structure_from_the_learned_potential": {"cubic_cell_side_angstrom": 14.968, "positions_angstrom": {"Ga": [[5.924, 12.271, 7.032], [14.269, 5.937, 13.763], [14.889, 9.357, 12.05], [1.087, 0.363, 1.746], [14.807, 3.123, 0.415], [4.624, 5.584, 1.666], [9.707, 2.181, 4.005], [3.26, 11.111, 9.505], [11.717, 0.41, 7.026], [7.103, 2.388, 1.285], [9.045, 3.613, 12.389], [3.181, 12.613, 3.455], [8.894, 9.414, 5.411], [3.849, 3.629, 9.779], [3.546, 14.87, 10.054], [4.857, 14.217, 0.82]], "Sb": [[2.089, 4.956, 6.689], [3.207, 0.884, 6.492], [11.545, 7.25, 7.562], [3.032, 2.297, 14.044], [7.979, 12.853, 5.381], [11.941, 6.341, 12.541], [6.21, 11.435, 11.952], [6.879, 5.393, 4.924], [4.956, 7.621, 4.927], [14.332, 7.924, 2.963], [9.495, 8.459, 9.19], [12.331, 11.151, 5.689], [11.251, 0.154, 11.5], [13.199, 3.522, 5.928], [11.821, 11.282, 13.145], [8.098, 14.6, 13.615], [1.914, 8.099, 1.551], [6.84, 7.519, 13.519], [10.658, 10.267, 2.058], [3.053, 6.497, 11.882], [11.185, 3.867, 9.647], [7.626, 4.655, 8.74], [14.507, 11.991, 1.982], [0.955, 8.877, 7.124], [14.138, 12.713, 9.98], [10.976, 4.386, 0.732]], "Se": [[5.541, 1.328, 14.711], [0.805, 7.83, 13.693], [5.129, 5.523, 10.573], [13.826, 5.243, 1.122], [4.379, 1.803, 11.252], [5.036, 14.088, 3.185]], "Te": [[7.92, 1.875, 5.93], [2.512, 10.953, 1.398], [8.211, 6.585, 2.767], [13.257, 9.796, 8.06], [9.631, 11.332, 7.152], [5.992, 7.908, 1.374], [3.763, 7.399, 7.437], [4.321, 4.943, 14.104], [2.07, 12.042, 7.328], [12.34, 8.932, 11.44], [7.812, 13.565, 10.998], [13.635, 0.888, 0.914], [14.65, 11.824, 12.965], [8.829, 0.667, 2.072], [8.074, 2.33, 10.328], [1.732, 8.917, 10.068], [3.125, 12.745, 11.52], [1.466, 0.538, 8.634], [5.384, 14.63, 8.098], [5.525, 3.5, 3.111], [10.911, 14.168, 14.13], [4.626, 3.291, 7.236], [13.185, 9.592, 0.767], [3.977, 11.07, 5.535], [10.506, 4.695, 3.577], [0.798, 2.673, 5.202], [11.616, 3.104, 12.694], [10.556, 7.079, 0.008], [2.12, 2.822, 1.779], [7.654, 7.778, 7.053], [7.418, 10.629, 3.65], [14.679, 6.597, 5.876], [13.183, 2.134, 8.464], [11.336, 12.327, 10.431], [8.105, 4.321, 14.78], [4.4, 8.823, 12.916], [11.68, 12.755, 2.891], [0.991, 13.995, 3.998], [10.043, 4.651, 7.088], [14.967, 10.393, 4.338], [2.413, 14.107, 14.804], [9.21, 0.081, 7.609], [8.961, 6.073, 10.844], [11.172, 8.567, 4.337], [6.694, 12.483, 14.897], [5.787, 10.469, 9.053], [2.86, 6.213, 3.568], [1.391, 4.452, 9.413], [14.066, 0.232, 11.394], [12.11, 1.19, 4.539], [13.491, 13.491, 7.118], [13.165, 5.936, 9.498], [0.402, 3.682, 12.847], [8.444, 9.742, 12.784]]}}, "structure_relaxed_by_dft": {"cubic_cell_side_angstrom": 15.093, "positions_angstrom": {"Ga": [[6.043, 12.393, 7.029], [14.378, 5.996, 13.886], [15.002, 9.425, 12.07], [1.086, 0.377, 1.734], [14.977, 3.228, 0.445], [4.73, 5.667, 1.7], [9.812, 2.125, 3.983], [3.298, 11.192, 9.534], [11.881, 0.488, 7.014], [7.162, 2.428, 1.335], [9.123, 3.647, 12.559], [3.183, 12.736, 3.444], [8.943, 9.461, 5.394], [3.824, 3.633, 9.853], [3.489, 14.953, 10.072], [4.853, 14.372, 0.763]], "Sb": [[2.199, 5.045, 6.74], [3.427, 0.917, 6.553], [11.601, 7.12, 7.742], [3.078, 2.293, 14.16], [8.111, 13.027, 5.374], [12.009, 6.414, 12.692], [6.264, 11.414, 12.08], [6.93, 5.483, 5.015], [5.016, 7.77, 4.953], [14.569, 8.132, 2.987], [9.586, 8.615, 9.094], [12.38, 11.203, 5.851], [11.315, 0.309, 11.624], [13.404, 3.624, 5.707], [11.817, 11.363, 13.02], [8.192, 14.695, 13.569], [1.991, 8.313, 1.454], [6.857, 7.483, 13.644], [10.707, 10.1, 2.169], [3.058, 6.442, 12.124], [11.186, 3.697, 9.76], [7.577, 4.69, 9.195], [14.387, 12.171, 2.16], [0.926, 9.003, 7.222], [14.236, 12.882, 9.989], [11.058, 4.604, 0.786]], "Se": [[5.602, 1.377, 14.848], [0.768, 7.928, 13.765], [5.095, 5.52, 10.737], [13.992, 5.363, 1.149], [4.254, 1.768, 11.324], [5.017, 14.22, 3.121]], "Te": [[8.086, 1.9, 5.983], [2.718, 11.065, 1.373], [8.296, 6.682, 2.843], [13.37, 9.784, 8.175], [9.721, 11.334, 7.181], [6.108, 7.968, 1.404], [3.826, 7.486, 7.47], [4.446, 4.945, 14.28], [2.145, 12.15, 7.353], [12.483, 8.881, 11.425], [7.892, 13.467, 11.021], [13.782, 0.962, 0.85], [14.632, 11.887, 13.003], [8.854, 0.66, 2.06], [7.99, 2.278, 10.633], [1.78, 8.954, 10.127], [3.028, 12.833, 11.523], [1.511, 0.589, 8.553], [5.447, 14.705, 8.21], [5.592, 3.598, 3.158], [10.989, 14.179, 14.186], [4.784, 3.308, 7.368], [13.316, 9.667, 0.889], [4.037, 11.209, 5.544], [10.582, 4.693, 3.597], [0.874, 2.741, 5.141], [11.656, 2.902, 12.96], [10.537, 7.321, 0.162], [2.173, 2.814, 1.789], [7.728, 7.88, 7.092], [7.646, 10.847, 3.58], [14.846, 6.587, 6.135], [13.32, 2.329, 8.314], [11.452, 12.448, 10.373], [8.181, 4.353, 14.961], [4.391, 8.802, 13.05], [11.661, 12.73, 2.972], [1.011, 14.15, 4.016], [9.942, 4.693, 7.367], [0.121, 10.55, 4.373], [2.407, 14.295, 14.851], [9.394, 0.138, 7.675], [9.13, 5.983, 11.206], [11.344, 8.574, 4.516], [6.753, 12.687, 14.953], [5.835, 10.568, 9.093], [2.913, 6.424, 3.516], [1.424, 4.55, 9.434], [14.094, 0.341, 11.309], [12.235, 1.167, 4.502], [13.583, 13.613, 7.173], [13.124, 5.822, 9.904], [0.432, 3.755, 12.984], [8.433, 9.71, 12.918]]}}, "run_times": ["melt and quench on a learned NEP in LAMMPS, and an anneal on PET-MAD-S 1.6, 6 runs (98 to 102 atoms): 879 to 1,338 s each on 4 vCPUs (AMD EPYC).", "r²SCAN+rVV10 relaxation in VASP, 6 runs (98 to 102 atoms): 600 to 1,342 s each on 16 vCPUs (AMD EPYC, Intel Xeon).", "r²SCAN response to a field in VASP, 4 runs (98 to 102 atoms): 2,327 to 5,913 s each on 16 vCPUs (AMD EPYC, Intel Xeon).", "r²SCAN+rVV10 force constants in VASP, 2 runs (98 to 102 atoms): 559 to 747 s each on 16 vCPUs (AMD EPYC, Intel Xeon).", "r²SCAN+rVV10 elastic constants in VASP, 6 runs (98 to 102 atoms): 768 to 1,724 s each on 16 vCPUs (AMD EPYC).", "HSE06 levels in VASP, 4 runs (98 to 102 atoms): 187 to 284 s each on 16 vCPUs (AMD EPYC, Intel Xeon).", "r²SCAN optical spectrum in VASP, 4 runs (98 to 102 atoms): 361 to 578 s each on 16 vCPUs (AMD EPYC, Intel Xeon)."]}